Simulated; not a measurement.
{"material": "amorphous SiO₂/largely crystalline HfO₂ with an oxide layer of 75% Zr and 25% Nd", "family": "dipole layers between amorphous silica and largely crystalline hafnia", "design": {"dopant": "Zr", "codopant": "Nd", "share": 25}, "added_cations_1e14_per_cm2": {"Nd": 1.81, "Zr": 5.44}, "method": "Learned potentials made this structure. NEP89 quenched the two films, and PET-MAD relaxed them, and then, with every mass set to 25 u, melted the middle of the stack at 5000 K, held it at 3200 K for 4.5 ps, cooled it to 1400 K in 9 ps and then to 100 K, and relaxed it. r²SCAN in our DFT code at 500 eV (PAW, Γ point, dipole correction) then relaxed it for up to 12 steps, towards 0.12 eV/Å. Atoms tagged 0 stayed where the potentials put them, and those tagged 2 moved as one body. The undoped stacks' and crystalline oxides' values were calculated beforehand in our DFT code, with the same PAW files. A threshold shift is the vacuum step of a blank, which is the same stack with a layer of HfO₂, less this stack's. The learned potential is poor for open 4f shells, so it melted La in place of Nd, and only the DFT relaxation tells the two apart. There Nd is trivalent, with its 4f electrons held in the core, so their levels are left out of the gap.", "check_against_measurements": "This method missed its check: for six elements, differences between mean shifts were 0.32 V off, where 0.25 was allowed and predicting no change gives 0.44. That supports a large change's direction, and not its size. The other quantities are unchecked. No measured shift was compared for Nd. No measured shift was compared for Zr.", "limits": "There is no silicon channel, gate metal or fixed charge, and the layer was put at the interface by hand. The potentials have no explicit long-range electrostatics. PET-MAD's energies favour large dipoles more than r²SCAN's do, so it probably exaggerates differences between layers. The slab's free faces can set its gap. The melt's height is fixed by an assumed volume for each oxide, which the added thickness mostly repeats.", "note": "This is one small glass. Its step scatters from glass to glass by 0.6 to 1.2 V, depending on the layer, so only the mean of many is a prediction. A state's shares are as our DFT code divides it among the atoms, and another division would give other shares.", "caution": "Some of these results are doubtful; see the notes after them.", "zero_of_the_shifts": "The blank only adds HfO₂ to HfO₂, which should shift nothing, yet its vacuum step lies 0.26 ± 0.05 V from that of the stack with no layer, for an unknown cause. So the zero of these shifts is unsure by about that much, and those from the blank were mostly more negative than the measured ones. This layer's mean shift is negative from the blank and positive from the stack with no layer, so the calculation doesn't show which way it moves a threshold.", "threshold_shift_of_all_cells_V": {"mean": -0.208, "standard_error": 0.073, "cells": 128, "mean_from_the_stack_with_no_layer": 0.056}, "r2SCAN": {"vacuum_step_hafnia_less_silica_eV": -1.502, "slab_gap_eV": 4.022, "highest_filled_state_shares": {"O": 0.95, "Si": 0.0, "Hf": 0.05, "Zr": 0.0, "Nd": 0.0}, "lowest_empty_state_shares": {"O": 0.32, "Si": 0.02, "Hf": 0.03, "Zr": 0.63, "Nd": 0.0}, "threshold_shift_V": -0.091, "largest_force_left_eV_per_angstrom": 0.117, "dopants": {"Nd": {"effective_coordination_number": 6.54, "oxygen_bond_angstrom": 2.429, "share_of_its_oxygens_on_Si": 0.21, "share_of_its_oxygens_on_Hf": 0.86}, "Zr": {"effective_coordination_number": 5.19, "oxygen_bond_angstrom": 2.069, "share_of_its_oxygens_on_Si": 0.41, "share_of_its_oxygens_on_Hf": 0.45}}, "Si_O_Si_bridges": 41, "oxygens_on_one_Si": 14, "O_O_bonds": 0}, "structure_from_the_learned_potentials": {"cell_angstrom": [10.5, 10.5, 29.0], "elements": "O O O Si O O Si O O Si Si Si O O Si Si O Si O Si O Si Si Si O O Si O Si O O O Si Si O O Si O O Si O O Si O O O O O O O O O O Si O Si Si O O Si O O O O O O O O Si O O O O O O O Hf Hf Hf Hf Hf Hf O Hf O Hf O O O O Hf O Hf O O O Hf O O Hf O O O O O O Hf Hf O O O O Hf Hf O O O O O O O O O O Hf O O O O O Hf Hf Hf Hf O Hf O Hf O O O O O Hf Zr O O O O Zr Nd O O Zr O Zr Zr Zr O O O O O Nd O O O", "tags": "10010000100000111011110111110010001010000100001011110011000110000111010121122221211111121222112222112211111121212121211121222121221122221212122111111111111111111111111", "positions_angstrom": [[0.448, 1.265, 12.6], [1.394, 6.51, 7.371], [8.62, 4.161, 5.114], [0.575, 6.269, 10.803], [8.257, 10.079, 8.653], [5.277, 7.773, 5.586], [3.845, 8.242, 6.153], [9.301, 0.424, 6.552], [5.368, 8.24, 10.091], [4.896, 7.31, 8.864], [1.675, 0.043, 8.739], [8.517, 4.153, 8.242], [9.757, 8.275, 7.285], [2.667, 0.768, 7.702], [8.508, 10.25, 10.272], [7.112, 2.493, 10.953], [5.862, 2.159, 11.918], [6.628, 7.547, 6.439], [4.263, 5.992, 9.689], [0.816, 0.018, 11.606], [4.151, 1.899, 9.896], [9.193, 1.245, 17.749], [4.367, 3.67, 6.156], [6.496, 8.03, 11.247], [8.093, 1.222, 10.836], [9.781, 5.488, 11.532], [8.224, 5.31, 11.033], [1.045, 7.424, 11.773], [2.022, 5.938, 5.989], [6.277, 7.185, 8.006], [10.01, 9.977, 10.785], [3.202, 4.806, 6.022], [3.911, 0.792, 6.692], [8.727, 9.536, 7.203], [6.512, 2.763, 9.456], [3.847, 7.892, 7.757], [8.525, 8.238, 15.132], [3.892, 2.138, 5.734], [4.679, 3.568, 7.746], [0.535, 7.675, 8.092], [0.061, 2.708, 6.282], [7.756, 3.853, 11.58], [7.195, 4.681, 5.784], [7.486, 8.92, 6.372], [1.434, 8.998, 8.336], [0.747, 5.16, 5.272], [8.781, 9.851, 14.726], [3.81, 9.864, 5.911], [0.022, 6.968, 9.454], [7.628, 9.133, 11.015], [1.602, 9.628, 18.01], [1.224, 9.561, 12.908], [7.202, 4.192, 7.322], [10.064, 4.243, 5.933], [7.219, 6.544, 11.359], [3.455, 5.379, 11.013], [5.148, 2.332, 8.674], [7.341, 6.294, 5.723], [0.371, 0.977, 8.538], [4.279, 2.262, 11.48], [1.92, 0.126, 10.375], [2.702, 7.331, 5.399], [9.688, 4.899, 7.385], [8.979, 2.593, 8.358], [5.714, 4.137, 5.306], [1.871, 5.308, 10.564], [3.801, 3.831, 11.525], [8.263, 5.126, 9.456], [9.943, 1.676, 7.407], [3.752, 6.135, 12.425], [5.21, 1.019, 7.688], [6.121, 1.019, 15.101], [9.945, 0.991, 23.886], [1.75, 2.22, 18.219], [9.655, 2.287, 18.938], [1.196, 3.385, 21.87], [2.948, 4.802, 22.352], [1.195, 2.139, 23.458], [8.201, 7.384, 23.461], [8.131, 3.808, 19.645], [6.448, 4.803, 22.351], [8.284, 8.864, 19.696], [4.088, 7.191, 17.232], [9.989, 6.213, 17.536], [9.927, 4.52, 20.326], [2.428, 2.771, 16.272], [6.393, 9.824, 20.208], [8.207, 8.633, 21.879], [9.475, 7.416, 14.09], [1.197, 5.912, 22.071], [9.948, 10.048, 22.364], [1.199, 8.634, 21.878], [0.996, 3.46, 19.681], [10.063, 9.762, 20.284], [9.951, 8.68, 23.841], [2.947, 8.682, 23.834], [8.197, 2.137, 23.456], [2.945, 3.434, 23.826], [2.965, 7.284, 19.687], [2.67, 8.563, 16.459], [9.946, 3.433, 23.832], [4.696, 0.664, 22.067], [6.521, 7.644, 19.001], [8.414, 10.394, 18.329], [5.15, 5.826, 14.884], [2.841, 9.858, 20.268], [4.762, 8.442, 19.686], [5.026, 7.766, 14.295], [4.699, 5.916, 22.063], [7.918, 1.995, 16.972], [6.444, 3.433, 23.822], [9.826, 7.479, 19.257], [2.945, 10.05, 22.36], [2.927, 0.599, 18.606], [2.952, 6.239, 23.88], [6.464, 4.783, 20.308], [8.199, 0.66, 22.072], [4.326, 9.623, 18.113], [9.761, 5.101, 15.86], [4.691, 4.721, 18.16], [2.946, 0.994, 23.882], [1.421, 7.152, 17.438], [1.194, 0.662, 22.073], [4.694, 3.39, 21.868], [6.446, 10.051, 22.36], [4.235, 1.681, 19.583], [6.448, 6.24, 23.879], [8.729, 2.728, 14.042], [8.202, 3.384, 21.87], [8.199, 5.913, 22.068], [1.155, 8.503, 19.652], [4.887, 3.535, 19.766], [4.695, 2.14, 23.452], [4.7, 7.386, 23.458], [9.947, 6.238, 23.884], [9.948, 4.8, 22.356], [3.702, 3.05, 14.635], [1.198, 7.385, 23.462], [1.291, 5.372, 13.745], [6.45, 8.682, 23.832], [10.038, 0.905, 16.409], [4.698, 8.638, 21.876], [6.444, 0.993, 23.88], [2.888, 5.77, 18.175], [3.356, 5.09, 14.264], [6.883, 7.943, 15.176], [0.965, 4.865, 18.313], [8.894, 7.7, 16.647], [1.022, 8.968, 15.305], [10.212, 4.15, 14.286], [6.058, 0.778, 17.922], [3.982, 1.535, 16.924], [2.899, 7.246, 14.726], [0.989, 7.547, 13.731], [5.73, 8.36, 12.614], [4.2, 0.977, 14.501], [0.585, 0.371, 14.514], [8.06, 1.27, 15.08], [8.303, 5.152, 18.181], [0.831, 2.752, 15.037], [6.645, 2.524, 19.236], [4.216, 9.422, 15.151], [3.653, 1.246, 12.568], [6.341, 6.19, 17.123], [2.874, 4.378, 20.067], [2.692, 4.763, 16.285], [2.33, 0.756, 15.318]]}, "structure_after_r2SCAN": {"cell_angstrom": [10.5, 10.5, 29.0], "elements": "O O O Si O O Si O O Si Si Si O O Si Si O Si O Si O Si Si Si O O Si O Si O O O Si Si O O Si O O Si O O Si O O O O O O O O O O Si O Si Si O O Si O O O O O O O O Si O O O O O O O Hf Hf Hf Hf Hf Hf O Hf O Hf O O O O Hf O Hf O O O Hf O O Hf O O O O O O Hf Hf O O O O Hf Hf O O O O O O O O O O Hf O O O O O Hf Hf Hf Hf O Hf O Hf O O O O O Hf Zr O O O O Zr Nd O O Zr O Zr Zr Zr O O O O O Nd O O O", "tags": "10010000100000111011110111110010001010000100001011110011000110000111010121122221211111121222112222112211111121212121211121222121221122221212122111111111111111111111111", "positions_angstrom": [[0.402, 1.62, 12.418], [1.394, 6.51, 7.371], [8.62, 4.161, 5.114], [0.526, 6.487, 10.86], [8.257, 10.079, 8.653], [5.277, 7.773, 5.586], [3.845, 8.242, 6.153], [9.301, 0.424, 6.552], [5.385, 8.205, 10.111], [4.896, 7.31, 8.864], [1.675, 0.043, 8.739], [8.517, 4.153, 8.242], [9.757, 8.275, 7.285], [2.667, 0.768, 7.702], [8.486, 10.215, 10.269], [7.065, 2.483, 10.94], [5.795, 2.353, 11.942], [6.628, 7.547, 6.439], [4.204, 6.004, 9.566], [0.805, 0.311, 11.514], [4.188, 1.855, 9.901], [9.316, 2.062, 17.574], [4.367, 3.67, 6.156], [6.545, 7.981, 11.229], [7.862, 1.088, 10.894], [9.757, 5.644, 11.645], [8.235, 5.29, 11.05], [0.931, 7.757, 11.707], [2.022, 5.938, 5.989], [6.277, 7.185, 8.006], [10.008, 10.173, 10.774], [3.202, 4.806, 6.022], [3.911, 0.792, 6.692], [8.727, 9.536, 7.203], [6.516, 2.775, 9.437], [3.847, 7.892, 7.757], [8.692, 8.981, 15.021], [3.892, 2.138, 5.734], [4.679, 3.568, 7.746], [0.535, 7.675, 8.092], [0.061, 2.708, 6.282], [7.865, 3.777, 11.498], [7.195, 4.681, 5.784], [7.486, 8.92, 6.372], [1.434, 8.998, 8.336], [0.747, 5.16, 5.272], [8.971, 10.569, 14.563], [3.81, 9.864, 5.911], [-0.041, 7.013, 9.448], [7.807, 8.914, 10.917], [1.76, 10.445, 17.823], [1.336, 9.988, 12.829], [7.202, 4.192, 7.322], [10.064, 4.243, 5.933], [7.142, 6.444, 11.397], [3.413, 5.472, 10.906], [5.148, 2.332, 8.674], [7.341, 6.294, 5.723], [0.371, 0.977, 8.538], [4.217, 2.403, 11.431], [1.951, 0.244, 10.339], [2.702, 7.331, 5.399], [9.688, 4.899, 7.385], [8.979, 2.593, 8.358], [5.714, 4.137, 5.306], [1.801, 5.515, 10.631], [3.732, 3.923, 11.243], [8.334, 5.138, 9.47], [9.943, 1.676, 7.407], [3.866, 6.248, 12.243], [5.21, 1.019, 7.688], [6.299, 1.643, 15.109], [10.106, 1.874, 23.653], [1.879, 3.015, 18.026], [9.81, 3.105, 18.745], [1.356, 4.268, 21.638], [3.109, 5.685, 22.119], [1.356, 3.022, 23.225], [8.362, 8.267, 23.228], [8.294, 4.636, 19.445], [6.608, 5.686, 22.118], [8.444, 9.689, 19.482], [4.245, 8.023, 17.013], [10.16, 6.996, 17.395], [10.088, 5.366, 20.1], [2.462, 3.474, 16.056], [6.545, 10.694, 19.97], [8.368, 9.516, 21.646], [9.545, 8.076, 13.976], [1.358, 6.795, 21.838], [10.109, 10.931, 22.131], [1.36, 9.517, 21.645], [1.155, 4.283, 19.477], [10.218, 10.616, 20.044], [10.112, 9.563, 23.608], [3.108, 9.565, 23.601], [8.358, 3.02, 23.223], [3.106, 4.318, 23.594], [3.151, 8.132, 19.501], [2.788, 9.396, 16.28], [10.107, 4.316, 23.599], [4.857, 1.547, 21.835], [6.674, 8.482, 18.809], [8.512, 11.22, 18.123], [5.328, 6.521, 14.87], [3.014, 10.724, 20.049], [4.915, 9.294, 19.473], [5.207, 8.451, 14.339], [4.86, 6.799, 21.83], [8.05, 2.828, 16.815], [6.605, 4.316, 23.589], [9.987, 8.294, 19.108], [3.106, 10.933, 22.128], [3.101, 1.418, 18.384], [3.113, 7.122, 23.647], [6.636, 5.645, 20.078], [8.36, 1.543, 21.839], [4.504, 10.466, 17.896], [10.04, 5.869, 15.728], [4.903, 5.587, 17.965], [3.107, 1.877, 23.65], [1.586, 7.971, 17.332], [1.355, 1.545, 21.84], [4.855, 4.273, 21.635], [6.607, 10.934, 22.127], [4.415, 2.53, 19.32], [6.609, 7.123, 23.646], [8.716, 3.597, 13.997], [8.363, 4.268, 21.637], [8.36, 6.796, 21.835], [1.309, 9.31, 19.437], [5.063, 4.381, 19.554], [4.856, 3.023, 23.219], [4.861, 8.269, 23.225], [10.108, 7.121, 23.651], [10.109, 5.682, 22.123], [3.768, 3.723, 14.448], [1.359, 8.268, 23.23], [1.461, 5.995, 13.678], [6.61, 9.565, 23.599], [10.133, 1.678, 16.225], [4.859, 9.521, 21.643], [6.605, 1.876, 23.648], [3.067, 6.578, 17.979], [3.544, 5.78, 14.194], [7.053, 8.718, 15.142], [1.136, 5.692, 18.153], [9.08, 8.499, 16.54], [1.081, 9.567, 15.207], [10.308, 4.862, 14.125], [6.212, 1.622, 17.791], [4.129, 2.346, 16.692], [3.073, 7.94, 14.526], [1.078, 8.085, 13.655], [5.846, 8.532, 12.558], [4.356, 1.665, 14.507], [0.708, 0.924, 14.362], [8.215, 2.02, 14.95], [8.444, 5.961, 17.964], [0.939, 3.375, 14.733], [6.807, 3.356, 19.08], [4.359, 10.154, 15.03], [3.542, 1.576, 12.624], [6.527, 6.995, 17.028], [3.049, 5.222, 19.842], [2.814, 5.431, 16.193], [2.419, 1.328, 15.314]]}, "notes_on_the_results": {"known_limit": "Where our DFT code holds a lanthanide's 4f shell in the core, it uses pslibrary's PAW files with an added f projector. That projector was set by agreement with VASP, so a repeat in VASP isn't wholly independent. "}, "run_times": ["melt and quench of 2 cells with the learned potential PET-MAD, 64 runs (167 atoms): 2,151 to 5,577 s each on 4 vCPUs (AMD EPYC, Intel Xeon).", "r²SCAN relaxation in our DFT code, 128 runs (167 atoms): 138 to 775 s each on 16 vCPUs (AMD EPYC, Intel Xeon).", "HSE06 single point in our DFT code, 4 runs (167 atoms): 468 to 963 s each on 16 vCPUs (AMD EPYC, Intel Xeon)."]}